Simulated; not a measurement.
{"formula": "Sr2ZrO4", "space_group": "Pbam", "property": "phonon spectrum", "method": {"name": "harmonic phonons by finite displacements in r²SCAN", "program": "The DFT code for the forces and phonopy 4.13 for the interpolation, with our own scripts for the force constants and sums", "known_error": "In our tests of r²SCAN on insulators without moments, the highest optical frequency at Γ, without any longitudinal shift, was typically 1.3% from the measured one (91 crystals) and the entropy at 298 K 1.2% (62), with nine in ten within about 6 and 4%, but one soft polar mode was 30% too low."}, "notes": ["The force constants are from frozen waves at 9 distinct wavevectors, on a superlattice that is at least 13 Å across.", "The LO–TO splitting is from Born charges and ε∞ found by perturbation theory with r²SCAN.", "The sums over the modes are given whether or not the crystal survives to each temperature, and leave out anharmonicity and thermal expansion.", "An instability between the calculated wavevectors could be missed, as could a weak one to a uniform strain.", "The Debye temperature is that of a Debye spectrum with the same mean frequency, and can lie far from the usual one, which rests on the sound waves.", "The dispersion's lines are in the reciprocal axes of the conventional cell, and run from Γ up to the wave that doubles the primitive cell. A point with * is interpolated, which is least sure for the lowest branches, and can make a real mode imaginary. At ζ = 0 the longitudinal modes have their shift for that direction.", "Wavevectors q are in the reciprocal axes of the conventional cell.", "The remaining notes are on the crystal's structure and ground state.", "The gap in r²SCAN is typically 20 to 30% too narrow, by our tests."], "caution": "The crystal's structure or ground state is in some doubt; see the notes after the results.", "values": {"has_imaginary_modes": false, "highest_frequency_cm-1": 631, "optical_frequencies_at_gamma_cm-1": [77, 92, 98, 104, 106, 112, 123, 125, 151, 151, 158, 181, 197, 212, 217, 219, 222, 246, 266, 310, 343, 352, 359, 360, 360, 361, 364, 364, 368, 370, 392, 436, 453, 461, 472, 523, 587, 612, 631], "frequencies_at_zone_boundary_cm-1": {"q = (0, 1/2, 0)": [56, 56, 57, 57, 87, 87, 94, 94, 124, 124, 131, 131, 152, 152, 202, 202, 215, 215, 232, 232, 253, 253, 334, 334, 346, 346, 360, 360, 366, 366, 367, 367, 408, 408, 446, 446, 498, 498, 602, 602, 630, 630], "q = (1/2, 0, 0)": [67, 67, 76, 76, 103, 103, 107, 107, 113, 113, 126, 126, 162, 162, 190, 190, 204, 204, 215, 215, 249, 249, 353, 353, 356, 356, 360, 360, 365, 365, 367, 367, 400, 400, 433, 433, 538, 538, 561, 561, 621, 621], "q = (1/2, 1/2, 0)": [67, 67, 89, 89, 91, 91, 103, 103, 113, 113, 122, 122, 171, 171, 201, 201, 202, 202, 204, 204, 249, 249, 337, 337, 353, 353, 362, 362, 363, 363, 381, 381, 413, 413, 415, 415, 523, 523, 577, 577, 621, 621], "q = (0, 0, 1/2)": [75, 98, 100, 109, 116, 123, 138, 138, 159, 169, 179, 185, 186, 218, 224, 246, 253, 262, 268, 276, 276, 278, 285, 295, 340, 355, 369, 371, 373, 379, 379, 412, 415, 449, 454, 457, 459, 472, 486, 489, 590, 606], "q = (0, 1/2, 1/2)": [92, 92, 99, 99, 122, 122, 136, 136, 175, 175, 180, 180, 184, 184, 253, 253, 259, 259, 261, 261, 281, 281, 288, 288, 348, 348, 371, 371, 380, 380, 394, 394, 425, 425, 458, 458, 465, 465, 489, 489, 599, 599], "q = (1/2, 1/2, 1/2)": [95, 95, 98, 98, 127, 127, 153, 153, 158, 158, 161, 161, 202, 202, 234, 234, 263, 263, 273, 273, 285, 285, 297, 297, 350, 350, 382, 382, 388, 388, 394, 394, 429, 429, 451, 451, 454, 454, 477, 477, 596, 596], "q = (1/2, 0, 1/2)": [96, 96, 98, 98, 127, 127, 155, 155, 158, 158, 173, 173, 180, 180, 241, 241, 261, 261, 276, 276, 284, 284, 298, 298, 349, 349, 375, 375, 385, 385, 411, 411, 425, 425, 448, 448, 452, 452, 478, 478, 596, 596]}, "dispersion_cm-1": {"(ζ, 0, 0)": {"ζ = 0": [0, 0, 0, 77, 92, 98, 104, 106, 112, 123, 125, 151, 155, 158, 181, 212, 217, 217, 219, 222, 246, 266, 322, 343, 352, 359, 360, 360, 361, 365, 368, 370, 385, 436, 453, 461, 472, 523, 569, 599, 612, 631], "ζ = 1/4*": [43, 50, 76, 83, 89, 94, 100, 103, 118, 119, 122, 139, 150, 167, 180, 194, 206, 219, 220, 221, 246, 259, 333, 345, 354, 359, 361, 361, 363, 364, 369, 379, 390, 418, 424, 459, 498, 536, 562, 587, 615, 627], "ζ = 1/2": [67, 67, 76, 76, 103, 103, 107, 107, 113, 113, 126, 126, 162, 162, 190, 190, 204, 204, 215, 215, 249, 249, 353, 353, 356, 356, 360, 360, 365, 365, 367, 367, 400, 400, 433, 433, 538, 538, 561, 561, 621, 621]}, "(0, ζ, 0)": {"ζ = 0": [0, 0, 0, 77, 92, 98, 104, 110, 112, 123, 125, 151, 151, 158, 197, 201, 212, 217, 219, 241, 246, 266, 310, 343, 352, 359, 360, 360, 364, 365, 365, 370, 392, 428, 436, 453, 472, 523, 587, 612, 629, 631], "ζ = 1/4*": [29, 30, 45, 72, 83, 93, 96, 115, 124, 125, 128, 130, 145, 165, 196, 203, 213, 218, 223, 239, 248, 261, 317, 344, 350, 352, 360, 360, 362, 365, 368, 369, 396, 421, 440, 451, 480, 515, 592, 609, 629, 630], "ζ = 1/2": [56, 56, 57, 57, 87, 87, 94, 94, 124, 124, 131, 131, 152, 152, 202, 202, 215, 215, 232, 232, 253, 253, 334, 334, 346, 346, 360, 360, 366, 366, 367, 367, 408, 408, 446, 446, 498, 498, 602, 602, 630, 630]}, "(0, 0, ζ)": {"ζ = 0": [0, 0, 0, 77, 98, 104, 106, 112, 123, 125, 129, 151, 151, 158, 181, 197, 212, 217, 222, 246, 266, 310, 343, 348, 352, 359, 360, 361, 364, 365, 368, 370, 392, 436, 453, 461, 472, 523, 567, 587, 612, 631], "ζ = 1/4*": [74, 76, 96, 115, 120, 124, 129, 137, 158, 161, 162, 178, 186, 195, 205, 213, 215, 233, 257, 267, 278, 283, 303, 322, 341, 342, 353, 375, 380, 381, 394, 399, 406, 421, 425, 457, 466, 496, 531, 542, 605, 620], "ζ = 1/2": [75, 98, 100, 109, 116, 123, 138, 138, 159, 169, 179, 185, 186, 218, 224, 246, 253, 262, 268, 276, 276, 278, 285, 295, 340, 355, 369, 371, 373, 379, 379, 412, 415, 449, 454, 457, 459, 472, 486, 489, 590, 606]}}, "density_of_states": {"bin_width_cm-1": 40, "percent_of_modes": [0, 3, 11, 11, 10, 6, 9, 5, 9, 11, 8, 5, 4, 2, 2, 4]}, "mean_frequency_cm-1": 293, "mean_frequency_by_element_cm-1": {"Sr": 155, "Zr": 210, "O": 384}, "debye_temperature_of_the_mean_frequency_K": 563, "widest_gap_cm-1": 0, "zero_point_energy_meV_per_atom": 54.6, "vibrational_free_energy_meV_per_atom": {"50 K": 54, "100 K": 53, "200 K": 42, "298 K": 23, "600 K": -74, "1000 K": -260}, "vibrational_entropy_J_per_K_mol_atoms": {"50 K": 1.4, "100 K": 5.6, "200 K": 14.8, "298 K": 22.4, "600 K": 38.2, "1000 K": 50.5}, "isochoric_heat_capacity_J_per_K_mol_atoms": {"50 K": 3.4, "100 K": 9.3, "200 K": 17.2, "298 K": 20.7, "600 K": 23.7, "1000 K": 24.5}, "isochoric_specific_heat_at_298_K_J_per_g_K": 0.438, "mean_on_site_force_constant_N_per_m": {"Sr": 146, "Zr": 311, "O": 152}, "rms_displacement_along_one_axis_at_298_K_Å": {"Sr": 0.076, "Zr": 0.067, "O": 0.079}, "rms_displacement_along_one_axis_at_0_K_Å": {"Sr": 0.038, "Zr": 0.034, "O": 0.056}, "rms_displacement_by_axis_at_298_K_Å": {"Sr": {"a": 0.071, "b": 0.086, "c": 0.068}, "Zr": {"a": 0.073, "b": 0.062, "c": 0.066}, "O": {"a": 0.078, "b": 0.082, "c": 0.077}}}, "structure": {"cell": {"a": 6.052, "b": 10.252, "c": 3.381}, "sites": [["Sr", "4g", 0.0669, 0.3204, 0], ["Zr", "2b", 0, 0, 0.5], ["O", "4g", 0.2146, 0.0458, 0], ["O", "4h", 0.1322, 0.8139, 0.5]], "relaxed_in": "r²SCAN", "starting_structure": "a calculated one from the Open Quantum Materials Database"}, "ground_state": {"method": "r²SCAN", "program": "dft", "energy_above_hull_meV_per_atom": 30, "magnetic_order": "none"}, "notes_on_the_results": {"notes": ["The optical frequencies at Γ are without the shift of the longitudinal modes, which takes none above the highest.", "The zone's boundary is listed only where a wave doubles the cell. The softest mode there has 48% of its kinetic energy on Zr, 42% on Sr and 11% on O, and moves the atoms mostly along c. Zr moves furthest.", "The spectrum has no gap wider than 6 cm⁻¹.", "The remaining notes are on the crystal's structure and ground state.", "Another structure of this formula, one built by analogy in space group P4_2/ncm, lies 15 meV per atom below the crystal."]}, "run_times": {"this_property": ["r²SCAN single point, 63 runs: from 13 s (14 atoms, 48 k-points) to 42 s (28 atoms, 24 k-points) on 4 vCPUs (AMD EPYC), summing to 30 min.", "r²SCAN single point, 22 runs (56 atoms, 12 k-points): 13 to 31 s each on 16 vCPUs (AMD EPYC), summing to 7.6 min.", "r²SCAN DFPT permittivity and Born charges with their ground state (14 atoms, 48 k-points, further k-points of its own for the field's response): 9 s on 16 vCPUs (AMD EPYC).", "phonopy, phonon spectrum and thermal properties from given force constants (14 atoms): 5 s on 4 vCPUs (Intel Xeon).", "phonopy, phonon density of states from given force constants (14 atoms): 2 s on 4 vCPUs (Intel Xeon).", "phonopy, phonon dispersion from given force constants (14 atoms): 3 s on 4 vCPUs (Intel Xeon).", "Together these used 4.1 vCPU-hours."]}}